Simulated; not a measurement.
{"formula": "HfAu3", "space_group": "Pmmn", "property": "relaxed structure and ground state", "method": {"name": "PBEsol", "program": "dft", "in_general": "The crystal is relaxed with density functional theory in a plane-wave PAW code, using PBEsol, a GGA functional, with spin. DFT starts from a learned potential's guess (PET-MAD or PET-OMat) where that lies near the starting structure, and from the starting structure too where the guess goes far. A few collinear magnetic orders are tried wherever a moment survives, and the relaxation keeps the starting symmetry unless such an order lowers it. All this is at 0 K, for perfectly ordered crystals, without zero-point energy, spin–orbit coupling, a Hubbard U or long-range dispersion forces."}, "values": {"volume_Å3_per_atom": 17.55, "density_g_per_cm3": 18.19, "formation_energy_eV_per_atom": -0.527, "band_gap_eV": 0.0, "magnetic_order": "none"}, "structure": {"origin_choice": 2, "cell": {"a": 4.787, "b": 6, "c": 4.89}, "sites": [["Hf", "2a", 0.25, 0.25, 0.1614], ["Au", "2b", 0.25, 0.75, 0.158], ["Au", "4e", 0.25, 0.5023, 0.6644]], "relaxed_in": "PBEsol", "starting_structure": "a calculated one from the Materials Project", "before_relaxation": {"space_group": "Pmmn", "origin_choice": 2, "cell": {"a": 4.835, "b": 6.029, "c": 4.912}, "sites": [["Hf", "2a", 0.25, 0.25, 0.1597], ["Au", "2b", 0.25, 0.75, 0.1541], ["Au", "4e", 0.25, 0.5019, 0.6632]]}}, "notes_on_the_results": {"notes": ["Relaxed HfAu₃: space group Pmmn, 8 atoms in the primitive cell, 17.55 Å³ per atom, 18.19 g/cm³", "Neighbours: Hf has 12 Au at 2.86 to 3.00 Å [anticuboctahedron]. Au1 has 8 Au (2 at 2.83, 2 at 2.89 and 4 at 2.96 Å) and 4 Hf (2 at 2.86 and 2 at 3.00 Å) [anticuboctahedron]. Au2 has 8 Au at 2.83 to 3.03 Å and 4 Hf (1 at 2.86, 1 at 2.89 and 2 at 2.94 Å) [anticuboctahedron].", "Formation energy: −0.527 eV per atom, from hcp Hf (space group P6_3/mmc) and fcc Au (space group Fm-3m).", "Magnetism: no moments. No lower state came from starting with parallel or opposed spins.", "Band gap (PBEsol): none, so it is a metal. The density of states at the Fermi level, averaged over about 0.1 eV, is 0.40 per eV per atom."]}, "run_times": {"this_calculation": ["PBEsol single point, 11 runs: from 6 s (8 atoms, 240 k-points, light settings) to 32 s (16 atoms, 120 k-points, spin-polarised, light settings) on 4 vCPUs (AMD EPYC), summing to 2.4 min.", "PBEsol single point, 2 runs (16 atoms, spin-polarised, light settings): 13 s (120 k-points) and 13 s (5×5×5 k-mesh) on 16 vCPUs (AMD EPYC).", "PBEsol relaxation (8 atoms, 240 k-points, 5 steps): 11 s on 4 vCPUs (AMD EPYC).", "PBEsol single point with band energies (8 atoms, 336 k-points, bands at 270 k-points): 22 s on 4 vCPUs (AMD EPYC).", "Together these used 19 vCPU-minutes."]}}